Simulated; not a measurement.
{"series": "The resistance of the Σ27 (115)[1-10] symmetric tilt boundary in cubic conductors", "what_changes": "the conductor, and with it any crystal structure and the boundary's lowest form, such as which element lies on its plane", "about": "These values are gathered from the members' own records, and the series may have further members that aren't given here. A pair of members is compared in the methods that have both. The methods disagree on it if two put it in opposite orders, each by more than any stated margin, and it's otherwise too close to tell if one is within that margin. Signs are counted likewise. A percentage is null where the mean size is within the margin. Agreement between methods doesn't show that they're right.", "quantities": [{"quantity": "the specific resistance at 300 K, in fΩ m²", "methods_and_checks": [{"for": ["Cu (fcc)", "Al (fcc)", "Mo (bcc)"], "about": "Landauer transmission from plane-wave DFT, in r²SCAN, PBEsol and LAK (the meta-GGA of Lebeda, Aschebrock and Kümmel), across one flat, ordered boundary that r²SCAN relaxed from potentials' proposals. The resistance leaves out the perfect crystals' ballistic one. This method missed its lab check. As a share of what measured polycrystals show for each boundary crossed, which is itself uncertain by up to twofold, the median resistance of clean coincidence boundaries was about 90% in Al, 20% in Cu and 20% in Ni. Against less certain measurements it was about 50% in Au and 80% in Mo. Aluminium's coherent twin resisted 9 times as much as in its one measurement, in each of two programs. Earlier studies by this method missed too, as real boundaries in bulk metals resisted more than the calculated ones."}, {"for": ["Al3Sc (L12)", "CoSi2 (fluorite)", "NiAl (CsCl type)", "NiSi2 (fluorite)", "RhAl (CsCl type)", "TiC (rock salt)", "TiN (rock salt)"], "about": "Landauer transmission from plane-wave DFT, in r²SCAN, PBEsol and LAK (the meta-GGA of Lebeda, Aschebrock and Kümmel), across one flat, ordered boundary that r²SCAN relaxed from potentials' proposals. The resistance leaves out the perfect crystals' ballistic one. We found no usable measurement of the resistance of a boundary or fault in such a compound. On elemental metals' clean boundaries this method missed its lab check, as in earlier studies, since real polycrystals resisted up to several times as much."}, {"for": ["Co (fcc)", "Ni (fcc)"], "about": "The resistance leaves out the perfect crystals' ballistic one. In a magnet each spin's resistance is found alone, and the two are combined in parallel. This method missed its lab check. As a share of what measured polycrystals show for each boundary crossed, which is itself uncertain by up to twofold, the median resistance of clean coincidence boundaries was about 90% in Al, 20% in Cu and 20% in Ni. Against less certain measurements it was about 50% in Au and 80% in Mo. Aluminium's coherent twin resisted 9 times as much as in its one measurement, in each of two programs. Earlier studies by this method missed too, as real boundaries in bulk metals resisted more than the calculated ones."}, {"for": ["CoAl (CsCl type)"], "about": "The resistance leaves out the perfect crystals' ballistic one. We found no usable measurement of the resistance of a boundary or fault in such a compound. On elemental metals' clean boundaries this method missed its lab check, as in earlier studies, since real polycrystals resisted up to several times as much."}, {"for": ["HfN (rock salt)", "IrAl (CsCl type)", "TaC (rock salt)"], "about": "Landauer transmission from plane-wave DFT, in r²SCAN, PBEsol, LAK (the meta-GGA of Lebeda, Aschebrock and Kümmel) and PBEsol+SOC (with spin–orbit coupling), across one flat, ordered boundary that r²SCAN relaxed from potentials' proposals. The resistance leaves out the perfect crystals' ballistic one. We found no usable measurement of the resistance of a boundary or fault in such a compound. On elemental metals' clean boundaries this method missed its lab check, as in earlier studies, since real polycrystals resisted up to several times as much."}, {"for": ["Ir (fcc)", "Ta (bcc)", "W (bcc)"], "about": "Landauer transmission from plane-wave DFT, in r²SCAN, PBEsol, LAK (the meta-GGA of Lebeda, Aschebrock and Kümmel) and PBEsol+SOC (with spin–orbit coupling), across one flat, ordered boundary that r²SCAN relaxed from potentials' proposals. The resistance leaves out the perfect crystals' ballistic one. This method missed its lab check. As a share of what measured polycrystals show for each boundary crossed, which is itself uncertain by up to twofold, the median resistance of clean coincidence boundaries was about 90% in Al, 20% in Cu and 20% in Ni. Against less certain measurements it was about 50% in Au and 80% in Mo. Aluminium's coherent twin resisted 9 times as much as in its one measurement, in each of two programs. Earlier studies by this method missed too, as real boundaries in bulk metals resisted more than the calculated ones."}, {"for": ["Pd (fcc)"], "about": "The resistance leaves out the perfect crystals' ballistic one. This method missed its lab check. As a share of what measured polycrystals show for each boundary crossed, which is itself uncertain by up to twofold, the median resistance of clean coincidence boundaries was about 90% in Al, 20% in Cu and 20% in Ni. Against less certain measurements it was about 50% in Au and 80% in Mo. Aluminium's coherent twin resisted 9 times as much as in its one measurement, in each of two programs. Earlier studies by this method missed too, as real boundaries in bulk metals resisted more than the calculated ones."}, {"for": ["Pt (fcc)"], "about": "The resistance leaves out the perfect crystals' ballistic one. This method missed its lab check. As a share of what measured polycrystals show for each boundary crossed, which is itself uncertain by up to twofold, the median resistance of clean coincidence boundaries was about 90% in Al, 20% in Cu and 20% in Ni. Against less certain measurements it was about 50% in Au and 80% in Mo. Aluminium's coherent twin resisted 9 times as much as in its one measurement, in each of two programs. Earlier studies by this method missed too, as real boundaries in bulk metals resisted more than the calculated ones."}, {"for": ["RuAl (CsCl type)"], "about": "Landauer transmission from plane-wave DFT, in r²SCAN, PBEsol and LDA, across one flat, ordered boundary that r²SCAN relaxed from potentials' proposals. The resistance leaves out the perfect crystals' ballistic one. We found no usable measurement of the resistance of a boundary or fault in such a compound. On elemental metals' clean boundaries this method missed its lab check, as in earlier studies, since real polycrystals resisted up to several times as much."}], "members": [{"member": "Cu (fcc)", "note": "The bicrystal in which it was searched was distorted even in its grains' middles, so thicker grains may have another form. An atom moved by 0.4 Å in the last relaxation, so this form differs from the bicrystal's.", "r²SCAN": 0.122, "PBEsol": 0.122, "LAK": 0.124}, {"member": "Al (fcc)", "r²SCAN": 0.288, "PBEsol": 0.252, "LAK": 0.298}, {"member": "Al3Sc (L12)", "r²SCAN": 1.22, "PBEsol": 1.22, "LAK": 1.24}, {"member": "Co (fcc)"}, {"member": "CoAl (CsCl type)"}, {"member": "CoSi2 (fluorite)", "r²SCAN": 1.33, "PBEsol": 1.32, "LAK": 1.35}, {"member": "HfN (rock salt)", "note": "In the transmission's longer slab r²SCAN leaves a force of 0.21 eV/Å on a relaxed atom.", "r²SCAN": 2.2, "PBEsol": 2.12, "LAK": 2.19, "PBEsol+SOC": 2.19}, {"member": "Ir (fcc)", "r²SCAN": 0.602, "PBEsol": 0.596, "LAK": 0.628, "PBEsol+SOC": 0.636}, {"member": "IrAl (CsCl type)", "note": "In the transmission's longer slab r²SCAN leaves a force of 0.15 eV/Å on a relaxed atom.", "r²SCAN": 10.2, "PBEsol": 9.35, "LAK": 11.8, "PBEsol+SOC": 8.49}, {"member": "Mo (bcc)", "note": "In r²SCAN: the program didn't reach its target for the k-points.", "r²SCAN": 0.816, "PBEsol": 0.783, "LAK": 0.861}, {"member": "Ni (fcc)"}, {"member": "NiAl (CsCl type)", "r²SCAN": 0.706, "PBEsol": 0.687, "LAK": 0.735}, {"member": "NiSi2 (fluorite)", "note": "In the transmission's longer slab r²SCAN leaves a force of 0.10 eV/Å on a relaxed atom.", "r²SCAN": 4.11, "PBEsol": 3.44, "LAK": 4.48}, {"member": "Pd (fcc)"}, {"member": "Pt (fcc)"}, {"member": "RhAl (CsCl type)", "note": "In the transmission's longer slab r²SCAN leaves a force of 0.13 eV/Å on a relaxed atom.", "r²SCAN": 4.57, "PBEsol": 4.26, "LAK": 5.09}, {"member": "RuAl (CsCl type)", "note": "In PBEsol and LDA: the program warned of lost moment. In the transmission's longer slab r²SCAN leaves a force of 0.11 eV/Å on a relaxed atom.", "r²SCAN": 0.783, "PBEsol": 0.701, "LDA": 0.7}, {"member": "Ta (bcc)", "note": "The bicrystal in which it was searched was distorted even in its grains' middles, so thicker grains may have another form.", "r²SCAN": 1.09, "PBEsol": 1.03, "LAK": 1.16, "PBEsol+SOC": 1.04}, {"member": "TaC (rock salt)", "note": "In the transmission's longer slab r²SCAN leaves a force of 0.46 eV/Å on a relaxed atom.", "r²SCAN": 1.96, "PBEsol": 1.9, "LAK": 1.96, "PBEsol+SOC": 1.89}, {"member": "TiC (rock salt)", "r²SCAN": 21.4, "PBEsol": 22.6, "LAK": 19.0}, {"member": "TiN (rock salt)", "note": "In the transmission's longer slab r²SCAN leaves a force of 0.17 eV/Å on a relaxed atom.", "r²SCAN": 2.22, "PBEsol": 2.16, "LAK": 2.25}, {"member": "W (bcc)", "r²SCAN": 1.24, "PBEsol": 1.16, "LAK": 1.41, "PBEsol+SOC": 1.43}]}]}